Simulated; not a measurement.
{"formula": "Mg6Zn5Al", "space_group": "Cmmm", "property": "electric field gradients and quadrupole couplings", "method": {"name": "r²SCAN", "program": "dft", "known_error": "In our tests on 74 crystals, 83 quadrupole couplings of various elements lay typically 10% from the measured ones, and within 25% four times in five, though small ones can be far off."}, "caution": "Some of these results are doubtful; see the notes after them.", "structure": {"cell": {"a": 4.532, "b": 13.635, "c": 6.873}, "sites": [["Mg", "4k", 0, 0, 0.2351], ["Mg", "8n", 0, 0.3302, 0.2497], ["Zn", "2b", 0.5, 0, 0], ["Zn", "4i", 0, 0.1688, 0], ["Zn", "4j", 0, 0.1576, 0.5], ["Al", "2c", 0.5, 0, 0.5]], "relaxed_in": "r²SCAN", "starting_structure": "a calculated one from the Alexandria database"}, "values": {"sites": null}, "ground_state": {"method": "r²SCAN", "program": "dft", "energy_above_hull_meV_per_atom": 69, "magnetic_order": "none"}, "notes_on_the_results": {"notes": ["The gradients are for atoms at rest. Vzz is the tensor's principal value of largest size, in 10²¹ V/m², and η its asymmetry. C_Q is the size of eQVzz/h, for ²⁷Al, which has spin 5/2 and Q = +146.6 mb (Stone, IAEA, INDC(NDS)-0833, 2021). A site's number counts its element's sites in the structure's order. None is given as a value, since a gradient at Al didn't settle.", "The gradient at Al didn't settle, since its Vzz of about +0.16 changes by 0.08 on a coarser mesh of k-points.", "Vzz at other sites: Mg1 +0.06, Mg2 +0.32, Zn1 −0.53 (with η = 0.88, so of unsure sign), Zn2 +0.47, Zn3 −0.27.", "At another element's site that isn't called unsure, a coarser mesh of k-points may change the gradient by up to a quarter, or by 0.04 × 10²¹ V/m² where it is small."]}, "run_times": {"this_property": ["r²SCAN single point with electric field gradients, 2 runs (12 atoms): 9 s (432 k-points) and 16 s (900 k-points) on 16 vCPUs (AMD EPYC)."]}}